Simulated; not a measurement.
{"formula": "PdGeO4", "space_group": "C2/m", "property": "electronic permittivity and Born charges", "method": {"name": "HSE06 perturbation theory, with the ions held, on the structure from r²SCAN+rVV10", "program": "dft", "known_error": "In our tests of HSE06 on 19 crystals without moments, the electronic permittivity was typically 2% from the measured one, and at worst 35% too low."}, "notes": ["The indices and the reflectance, at normal incidence, hold well below the gap and above the vibrations, and the polarisability is by Clausius and Mossotti's relation. A single permittivity is a mean over directions, and the single index and the reflectance follow from the mean electronic permittivity. The principal indices are listed lowest first, and the birefringence is their spread.", "Tensors have x along a and y in the plane of a and b, and a Born tensor is that of the atom at its site's listed position, with a row for each direction of the field. An element's sites are numbered in the structure's order.", "The structure's stability wasn't tested in HSE06.", "The remaining notes are on the crystal's structure and ground state.", "In our tests on compounds of Rh, Ir, Pd, Pt or Au with oxygen or a halogen, the gap in r²SCAN+rVV10 was typically 30 to 50% narrower than HSE06's, which may itself be too wide."], "structure": {"cell": {"a": 8.943, "b": 2.937, "c": 5.132, "beta": 101}, "sites": [["Pd", "2a", 0, 0, 0], ["Ge", "2d", 0, 0.5, 0.5], ["O", "4i", 0.1097, 0, 0.3792], ["O", "4i", 0.3891, 0, 0.1441]], "relaxed_in": "r²SCAN+rVV10", "starting_structure": "a calculated one from the Alexandria database"}, "values": {"electronic_permittivity": 5.47, "refractive_index": 2.34, "principal_refractive_indices": [1.723, 2.561, 2.625], "birefringence": 0.902, "reflectance_below_the_gap": 0.161, "electronic_polarisability_Å3_per_formula_unit": 9.45, "electronic_permittivity_tensor": [[3.08, 0, -0.61], [0, 6.89, 0], [-0.61, 0, 6.45]], "born_charges_e": [{"site": "Pd", "mean": 3.13, "tensor": [[1.14, 0, -0.36], [0, 4.86, 0], [-0.46, 0, 3.4]]}, {"site": "Ge", "mean": 4.02, "tensor": [[1.98, 0, -1.07], [0, 4.33, 0], [-1.64, 0, 5.76]]}, {"site": "O1", "mean": -1.84, "tensor": [[-0.84, 0, 0.32], [0, -1.68, 0], [0.43, 0, -2.99]]}, {"site": "O2", "mean": -1.74, "tensor": [[-0.71, 0, 0.39], [0, -2.92, 0], [0.62, 0, -1.59]]}]}, "ground_state": {"method": "r²SCAN+rVV10", "program": "dft", "energy_above_hull_meV_per_atom": 95, "magnetic_order": "none"}, "notes_on_the_results": {"notes": ["Light that passes straight through the layers has indices of 2.560 and 2.625, which differ by 0.065."]}, "run_times": {"this_property": ["HSE06 single point (6 atoms, 72 k-points): 9 s on 16 vCPUs (Intel Xeon).", "HSE06 DFPT permittivity and Born charges with their ground state (6 atoms, 72 k-points, further k-points of its own for the field's response): 19 s on 16 vCPUs (Intel Xeon).", "Together these used 7.5 vCPU-minutes."]}}